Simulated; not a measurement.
{"material": "amorphous Ti₀.₉P₀.₁O₂.₀₅ on InP", "family": "amorphous insulators on silicon, germanium and other cubic channels", "design": {"channel": "InP", "host": "Ti", "guest": "P", "share": 0.1, "nitrogen": 0}, "what": "one periodic stack of amorphous Ti₀.₉P₀.₁O₂.₀₅ and InP(001), with two interfaces", "formula": "In48Ti40O102P44", "method": "A stack is periodic, with two abrupt interfaces on InP(001), and has no native oxide, interlayer, hydrogen or fixed charge. Both of the channel's faces end in In. The insulator has just enough extra anions to take the electrons of the faces' cut bonds. The insulator was melted and quenched between the faces by the learned potential PET-MAD, with every mass set to 25 u, under restraints that keep the channel whole, its back bonds free of anions, the anions apart and the film unpolarised. Then r²SCAN relaxed it for up to about eight steps at one k-point, with the channel's inner planes held, and lined up the two sides by the potentials at their atoms. The insulator's edges are medians over 6 cells of the glass alone, which PET-MAD quenched and r²SCAN relaxed. They are from PBE0 with 1/ε∞ of exact exchange, in one snapshot of PET-MAD's zero-point and 300 K vibrations. The channel's edges are HSE06's at r²SCAN's lattice, with the valence edge raised as spin–orbit coupling raises r²SCAN's. The code is our DFT code, but for the channel's lattice and spin–orbit shift and the glass's ε∞, which are VASP's.", "check_against_measurements": {"summary": "This method failed its check, against internal photoemission from one group on 12 channels and photoemission from seven groups on silicon. Between channels, a change in the insulator's conduction edge over the channel's valence edge was 0.68 eV off (root mean square), where 0.5 was allowed and predicting no change gives 0.70. A change of insulator was 0.69 eV off for electrons, against 0.64, and 0.87 for holes, against 0.92. Without silica, both were about twice as far off as predicting no change. Against internal photoemission, the conduction edges of insulators other than silica lay 0.5 eV too low on silicon, on average, and 0.5 eV too high on germanium. Barriers for holes were 0.7 eV too high on average, and Al₂O₃'s and HfO₂'s on silicon 0.9 to 2.3 eV too high. Nine of the alloy channels weren't compared, SiGe among them. The channel's gap, which the barrier for electrons subtracts, is unchecked, as are the density, the permittivity and the bonds.", "properties": {}}, "caveats": ["The potential feels no long-range field, and it sets where the ions near the interface end up, and so the interface's dipole. Melting eight pairs again in r²SCAN moved their mean barriers by up to 0.7 eV, and the standard errors leave that out.", "A stack has a gap if r²SCAN gives it over 0.3 eV at its one k-point. The others are averaged in, and the mean is unsound if they are the majority.", "By our own rule, a cell is partly crystallised if its cations' strongest Bragg peak is over half a perfect crystal's. Glassy ones have 0.15 to 0.4 of it, and some lie between.", "The hybrid's gaps of these glasses can miss those of real films by about 2 eV either way. Silica's is 9.9 eV against a measured 8.9 (Afanas'ev and Stesmans, 2000)."], "this_stack": {"electron_barrier_ev": 1.248, "hole_barrier_ev": 2.532, "r2scan_gap_at_one_k_point_ev": 1.701}, "mean_of_all_stacks": {"electron_barrier_ev": 1.462, "hole_barrier_ev": 2.32, "percent_with_a_gap": 100.0}, "partly_crystallised": false, "strongest_bragg_peak_of_the_cations": 0.225, "mean_atom_of_the_channel_faces": {"bonds_to_insulator_anions": 2.375, "bonds_to_insulator_cations": 0.375, "bonds_along_the_face": 0.0, "share_with_under_four_bonds": 0.0}, "largest_force_left_ev_angstrom": 0.296, "quench_ps": 13.8, "structure_from_learned_potential": {"lattice_angstrom": [[11.81, 0.0, 0.0], [0.0, 11.81, 0.0], [0.0, 0.0, 32.368]], "sites_fractional": [["In", 0.9988, 0.9982, 0.4556], ["In", 0.2016, 0.2373, 0.4643], ["In", 0.996, 0.5154, 0.4511], ["In", 0.2375, 0.7313, 0.4548], ["In", 0.4504, 0.9741, 0.4555], ["In", 0.771, 0.2812, 0.4527], ["In", 0.5329, 0.539, 0.4597], ["In", 0.74, 0.7525, 0.4469], ["P", 0.1223, 0.3757, 0.4118], ["P", 0.3564, 0.131, 0.4143], ["P", 0.1242, 0.8735, 0.4111], ["P", 0.377, 0.6186, 0.4115], ["P", 0.62, 0.3806, 0.4125], ["P", 0.874, 0.1277, 0.4116], ["P", 0.6101, 0.8879, 0.41], ["P", 0.8698, 0.6297, 0.4047], ["In", 0.0007, 0.2505, 0.3649], ["In", 0.2486, 0.0006, 0.3653], ["In", 0.002, 0.7525, 0.3638], ["In", 0.2523, 0.4969, 0.3657], ["In", 0.4953, 0.2465, 0.3678], ["In", 0.7478, 0.0024, 0.3654], ["In", 0.4956, 0.7487, 0.3653], ["In", 0.7456, 0.4966, 0.3638], ["P", 0.125, 0.125, 0.3192], ["P", 0.375, 0.375, 0.3192], ["P", 0.125, 0.625, 0.3192], ["P", 0.375, 0.875, 0.3192], ["P", 0.625, 0.125, 0.3192], ["P", 0.875, 0.375, 0.3192], ["P", 0.625, 0.625, 0.3192], ["P", 0.875, 0.875, 0.3192], ["In", 0.0, 0.0, 0.2736], ["In", 0.25, 0.25, 0.2736], ["In", 0.0, 0.5, 0.2736], ["In", 0.25, 0.75, 0.2736], ["In", 0.5, 0.0, 0.2736], ["In", 0.75, 0.25, 0.2736], ["In", 0.5, 0.5, 0.2736], ["In", 0.75, 0.75, 0.2736], ["P", 0.125, 0.375, 0.228], ["P", 0.375, 0.125, 0.228], ["P", 0.125, 0.875, 0.228], ["P", 0.375, 0.625, 0.228], ["P", 0.625, 0.375, 0.228], ["P", 0.875, 0.125, 0.228], ["P", 0.625, 0.875, 0.228], ["P", 0.875, 0.625, 0.228], ["In", 0.0, 0.25, 0.1824], ["In", 0.25, 0.0, 0.1824], ["In", 0.0, 0.75, 0.1824], ["In", 0.25, 0.5, 0.1824], ["In", 0.5, 0.25, 0.1824], ["In", 0.75, 0.0, 0.1824], ["In", 0.5, 0.75, 0.1824], ["In", 0.75, 0.5, 0.1824], ["P", 0.125, 0.125, 0.1368], ["P", 0.375, 0.375, 0.1368], ["P", 0.125, 0.625, 0.1368], ["P", 0.375, 0.875, 0.1368], ["P", 0.625, 0.125, 0.1368], ["P", 0.875, 0.375, 0.1368], ["P", 0.625, 0.625, 0.1368], ["P", 0.875, 0.875, 0.1368], ["In", 0.0008, 0.9995, 0.0923], ["In", 0.265, 0.2381, 0.0885], ["In", 0.0013, 0.497, 0.089], ["In", 0.2501, 0.7497, 0.0927], ["In", 0.5041, 0.9977, 0.0888], ["In", 0.7537, 0.2477, 0.0905], ["In", 0.4963, 0.5032, 0.0927], ["In", 0.7509, 0.746, 0.0895], ["P", 0.1387, 0.3722, 0.0442], ["P", 0.3951, 0.1229, 0.0391], ["P", 0.1272, 0.8747, 0.0482], ["P", 0.3841, 0.6371, 0.0478], ["P", 0.6291, 0.3858, 0.0496], ["P", 0.8793, 0.1199, 0.0438], ["P", 0.6222, 0.8634, 0.0416], ["P", 0.8705, 0.6176, 0.0415], ["In", 0.0406, 0.2124, 0.0045], ["In", 0.2688, 0.9747, 1.0], ["In", 0.0036, 0.7501, 0.0029], ["In", 0.252, 0.5218, 0.0035], ["In", 0.5457, 0.2746, 0.9918], ["In", 0.7666, 0.9728, 0.0003], ["In", 0.4852, 0.7547, 0.9877], ["In", 0.7227, 0.5132, 0.9932], ["O", 0.2158, 0.0539, 0.744], ["Ti", 0.692, 0.672, 0.7191], ["Ti", 0.1365, 0.5565, 0.8496], ["O", 0.938, 0.8817, 0.8691], ["Ti", 0.3335, 0.8425, 0.5376], ["Ti", 0.2177, 0.7145, 0.9388], ["Ti", 0.4098, 0.1008, 0.6497], ["O", 0.4145, 0.7648, 0.5745], ["O", 0.2415, 0.6956, 0.6445], ["O", 0.943, 0.2289, 0.5733], ["O", 0.8963, 0.7557, 0.8136], ["O", 0.4584, 0.0999, 0.8777], ["Ti", 0.1554, 0.5652, 0.6395], ["O", 0.4754, 0.4602, 0.5115], ["O", 0.3236, 0.2655, 0.5099], ["O", 0.7768, 0.7898, 0.693], ["Ti", 0.6243, 0.0883, 0.9103], ["O", 0.4172, 0.6945, 0.7953], ["Ti", 0.02, 0.3214, 0.8946], ["O", 0.5474, 0.87, 0.9401], ["O", 0.0344, 0.9138, 0.7737], ["Ti", 0.7123, 0.6096, 0.8947], ["Ti", 0.1343, 0.6022, 0.5334], ["Ti", 0.8592, 0.5257, 0.6338], ["O", 0.7854, 0.6164, 0.7562], ["O", 0.622, 0.4673, 0.8966], ["Ti", 0.3967, 0.1442, 0.5443], ["Ti", 0.0491, 0.8302, 0.8205], ["Ti", 0.3672, 0.0632, 0.7579], ["O", 0.2524, 0.0134, 0.9027], ["O", 0.1331, 0.6367, 0.9781], ["O", 0.3863, 0.3216, 0.8552], ["O", 0.7225, 0.0645, 0.9497], ["O", 0.5756, 0.5556, 0.7218], ["O", 0.0077, 0.5472, 0.8171], ["O", 0.8871, 0.395, 0.4775], ["Ti", 0.4382, 0.5121, 0.7476], ["O", 0.839, 0.8437, 0.5687], ["O", 0.9399, 0.0426, 0.5215], ["O", 0.7097, 0.3417, 0.9641], ["O", 0.4637, 0.9414, 0.7717], ["O", 0.6958, 0.0218, 0.5288], ["Ti", 0.5121, 0.2644, 0.7067], ["Ti", 0.7344, 0.1071, 0.6777], ["O", 0.4147, 0.3966, 0.7159], ["O", 0.7683, 0.9657, 0.6522], ["O", 0.928, 0.9346, 0.7035], ["O", 0.1818, 0.6721, 0.8854], ["O", 0.9974, 0.5491, 0.6525], ["Ti", 0.7847, 0.8753, 0.8452], ["O", 0.7054, 0.2077, 0.5983], ["O", 0.3098, 0.8116, 0.7317], ["O", 0.1616, 0.1016, 0.9789], ["Ti", 0.6607, 0.4397, 0.6849], ["Ti", 0.4477, 0.857, 0.7127], ["P", 0.9114, 0.7595, 0.5939], ["O", 0.3391, 0.594, 0.9487], ["O", 0.3701, 0.3672, 0.5878], ["O", 0.2815, 0.2285, 0.9245], ["O", 0.6764, 0.9657, 0.8734], ["O", 0.2404, 0.5025, 0.5134], ["O", 0.6534, 0.7938, 0.8218], ["O", 0.4551, 0.4533, 0.8008], ["Ti", 0.2797, 0.7038, 0.7695], ["Ti", 0.3857, 0.4102, 0.6407], ["Ti", 0.4791, 0.5299, 0.9263], ["O", 0.3747, 0.8299, 0.4795], ["Ti", 0.7264, 0.3533, 0.9085], ["O", 0.4529, 0.8721, 0.8533], ["O", 0.8563, 0.1837, 0.6585], ["O", 0.0981, 0.455, 0.8869], ["O", 0.9274, 0.8244, 0.6378], ["P", 0.3764, 0.4424, 0.8389], ["O", 0.0699, 0.0405, 0.5929], ["O", 0.8166, 0.9653, 0.8001], ["O", 0.0005, 0.1188, 0.7775], ["O", 0.5317, 0.2045, 0.5268], ["O", 0.8339, 0.6585, 0.6022], ["O", 0.6476, 0.648, 0.4813], ["O", 0.5768, 0.1402, 0.6744], ["Ti", 0.3539, 0.0003, 0.8607], ["O", 0.8691, 0.4236, 0.5868], ["O", 0.5641, 0.5907, 0.9721], ["O", 0.3835, 0.2424, 0.6635], ["O", 0.0474, 0.2745, 0.9456], ["O", 0.1479, 0.9378, 0.836], ["O", 0.4484, 0.0989, 0.5958], ["O", 0.0684, 0.2872, 0.518], ["Ti", 0.8356, 0.2741, 0.6139], ["O", 0.0229, 0.7319, 0.5753], ["Ti", 0.5825, 0.8217, 0.8908], ["O", 0.2997, 0.5797, 0.7391], ["O", 0.0037, 0.5082, 0.5283], ["O", 0.5496, 0.3818, 0.6553], ["Ti", 0.9382, 0.3719, 0.5329], ["O", 0.869, 0.3423, 0.8876], ["O", 0.7782, 0.5657, 0.8462], ["O", 0.743, 0.7683, 0.8922], ["O", 0.5541, 0.6696, 0.8969], ["O", 0.431, 0.5605, 0.6315], ["O", 0.4571, 0.378, 0.9426], ["O", 0.0936, 0.6433, 0.4751], ["P", 0.199, 0.0342, 0.5951], ["O", 0.8484, 0.8755, 0.4761], ["Ti", 0.8253, 0.9431, 0.5256], ["O", 0.3193, 0.8213, 0.9674], ["O", 0.7385, 0.5825, 0.6726], ["Ti", 0.8985, 0.0163, 0.7574], ["O", 0.5733, 0.7788, 0.7399], ["O", 0.4679, 0.7929, 0.663], ["O", 0.0971, 0.8245, 0.9406], ["O", 0.5114, 0.1588, 0.9466], ["Ti", 0.8694, 0.6089, 0.8059], ["O", 0.122, 0.0945, 0.4886], ["O", 0.6456, 0.327, 0.7236], ["O", 0.0966, 0.2022, 0.8718], ["Ti", 0.6707, 0.1705, 0.5446], ["O", 0.3027, 0.0712, 0.8126], ["O", 0.7687, 0.2547, 0.5164], ["O", 0.4461, 0.1892, 0.75], ["O", 0.6623, 0.2235, 0.8884], ["O", 0.7748, 0.0832, 0.7291], ["O", 0.2546, 0.052, 0.637], ["O", 0.7912, 0.3892, 0.6556], ["Ti", 0.975, 0.9067, 0.9245], ["Ti", 0.5192, 0.8138, 0.7986], ["Ti", 0.3509, 0.4094, 0.5329], ["Ti", 0.1321, 0.0419, 0.7903], ["O", 0.4041, 0.5253, 0.8731], ["O", 0.2434, 0.9251, 0.5755], ["O", 0.2419, 0.4491, 0.6572], ["O", 0.4113, 0.0043, 0.6983], ["O", 0.0083, 0.0488, 0.9251], ["O", 0.2276, 0.1353, 0.5647], ["O", 0.1653, 0.547, 0.5862], ["O", 0.2561, 0.4763, 0.8232], ["O", 0.8876, 0.8672, 0.9711], ["O", 0.1518, 0.7166, 0.8035], ["O", 0.3997, 0.0099, 0.5188], ["P", 0.8494, 0.8794, 0.6727], ["Ti", 0.4158, 0.2448, 0.9072], ["Ti", 0.1519, 0.1259, 0.9192], ["O", 0.7955, 0.5547, 0.9361], ["Ti", 0.3869, 0.7042, 0.6269], ["Ti", 0.0548, 0.1428, 0.543], ["O", 0.2249, 0.7392, 0.5255]]}, "structure_after_r2scan": {"lattice_angstrom": [[11.81, 0.0, 0.0], [0.0, 11.81, 0.0], [0.0, 0.0, 32.368]], "sites_fractional": [["In", 0.0086, 0.0148, 0.4538], ["In", 0.2166, 0.2565, 0.4639], ["In", 0.99, 0.5138, 0.4514], ["In", 0.2451, 0.7385, 0.4501], ["In", 0.4523, 0.9823, 0.4576], ["In", 0.7741, 0.2757, 0.4492], ["In", 0.5246, 0.5342, 0.4645], ["In", 0.7289, 0.7485, 0.4514], ["P", 0.1184, 0.3792, 0.411], ["P", 0.3593, 0.136, 0.4146], ["P", 0.1235, 0.8787, 0.4106], ["P", 0.3816, 0.6154, 0.4111], ["P", 0.6181, 0.3825, 0.4146], ["P", 0.8777, 0.1267, 0.4077], ["P", 0.6094, 0.8894, 0.412], ["P", 0.8632, 0.6319, 0.4072], ["In", 0.0032, 0.2518, 0.3634], ["In", 0.2512, 0.004, 0.3653], ["In", 0.9997, 0.7511, 0.3649], ["In", 0.2515, 0.4977, 0.3655], ["In", 0.4978, 0.2487, 0.3677], ["In", 0.7462, 0.9987, 0.3651], ["In", 0.4978, 0.7498, 0.3658], ["In", 0.7443, 0.4967, 0.3646], ["P", 0.125, 0.125, 0.3192], ["P", 0.375, 0.375, 0.3192], ["P", 0.125, 0.625, 0.3192], ["P", 0.375, 0.875, 0.3192], ["P", 0.625, 0.125, 0.3192], ["P", 0.875, 0.375, 0.3192], ["P", 0.625, 0.625, 0.3192], ["P", 0.875, 0.875, 0.3192], ["In", 0.0, 0.0, 0.2736], ["In", 0.25, 0.25, 0.2736], ["In", 0.0, 0.5, 0.2736], ["In", 0.25, 0.75, 0.2736], ["In", 0.5, 0.0, 0.2736], ["In", 0.75, 0.25, 0.2736], ["In", 0.5, 0.5, 0.2736], ["In", 0.75, 0.75, 0.2736], ["P", 0.125, 0.375, 0.228], ["P", 0.375, 0.125, 0.228], ["P", 0.125, 0.875, 0.228], ["P", 0.375, 0.625, 0.228], ["P", 0.625, 0.375, 0.228], ["P", 0.875, 0.125, 0.228], ["P", 0.625, 0.875, 0.228], ["P", 0.875, 0.625, 0.228], ["In", 0.0, 0.25, 0.1824], ["In", 0.25, 0.0, 0.1824], ["In", 0.0, 0.75, 0.1824], ["In", 0.25, 0.5, 0.1824], ["In", 0.5, 0.25, 0.1824], ["In", 0.75, 0.0, 0.1824], ["In", 0.5, 0.75, 0.1824], ["In", 0.75, 0.5, 0.1824], ["P", 0.125, 0.125, 0.1368], ["P", 0.375, 0.375, 0.1368], ["P", 0.125, 0.625, 0.1368], ["P", 0.375, 0.875, 0.1368], ["P", 0.625, 0.125, 0.1368], ["P", 0.875, 0.375, 0.1368], ["P", 0.625, 0.625, 0.1368], ["P", 0.875, 0.875, 0.1368], ["In", 0.0029, 0.9979, 0.0922], ["In", 0.2647, 0.2387, 0.0885], ["In", 0.0032, 0.4964, 0.09], ["In", 0.248, 0.7513, 0.0931], ["In", 0.5034, 0.998, 0.0881], ["In", 0.7549, 0.2458, 0.0912], ["In", 0.4973, 0.5014, 0.0935], ["In", 0.7499, 0.747, 0.0892], ["P", 0.138, 0.3728, 0.0439], ["P", 0.3963, 0.1259, 0.0388], ["P", 0.1297, 0.8763, 0.047], ["P", 0.3788, 0.6317, 0.0498], ["P", 0.631, 0.3838, 0.0507], ["P", 0.8809, 0.1195, 0.0441], ["P", 0.6216, 0.8632, 0.0383], ["P", 0.8739, 0.6176, 0.0436], ["In", 0.0412, 0.2124, 0.0046], ["In", 0.2729, 0.977, 0.9989], ["In", 0.0035, 0.7493, 0.0035], ["In", 0.2513, 0.5208, 0.0026], ["In", 0.5472, 0.278, 0.992], ["In", 0.7724, 0.9752, 0.9994], ["In", 0.4797, 0.7415, 0.9915], ["In", 0.7269, 0.5122, 0.9962], ["O", 0.2301, 0.0406, 0.739], ["Ti", 0.7025, 0.6606, 0.7219], ["Ti", 0.1401, 0.5599, 0.8509], ["O", 0.9568, 0.8906, 0.8679], ["Ti", 0.3344, 0.8423, 0.536], ["Ti", 0.2222, 0.7179, 0.9393], ["Ti", 0.415, 0.0881, 0.6464], ["O", 0.4211, 0.7678, 0.572], ["O", 0.258, 0.6796, 0.6385], ["O", 0.9339, 0.2249, 0.5641], ["O", 0.9088, 0.7596, 0.8139], ["O", 0.4472, 0.1084, 0.875], ["Ti", 0.1688, 0.5586, 0.6252], ["O", 0.4617, 0.4772, 0.5204], ["O", 0.3336, 0.2728, 0.512], ["O", 0.8069, 0.7728, 0.7016], ["Ti", 0.6281, 0.0854, 0.9142], ["O", 0.4214, 0.7028, 0.7994], ["Ti", 0.0191, 0.3257, 0.8952], ["O", 0.5598, 0.938, 0.9291], ["O", 0.0471, 0.9128, 0.7744], ["Ti", 0.722, 0.635, 0.9028], ["Ti", 0.1554, 0.5902, 0.5217], ["Ti", 0.8751, 0.5136, 0.6339], ["O", 0.778, 0.6056, 0.7637], ["O", 0.6352, 0.49, 0.9021], ["Ti", 0.3983, 0.1457, 0.5427], ["Ti", 0.0647, 0.8296, 0.8208], ["Ti", 0.3806, 0.0578, 0.7539], ["O", 0.2509, 0.0189, 0.9017], ["O", 0.1354, 0.6404, 0.978], ["O", 0.3946, 0.3392, 0.8576], ["O", 0.7343, 0.0828, 0.9513], ["O", 0.583, 0.5472, 0.718], ["O", 0.0108, 0.5463, 0.819], ["O", 0.8878, 0.3812, 0.4822], ["Ti", 0.4494, 0.4967, 0.7441], ["O", 0.9125, 0.8282, 0.5688], ["O", 0.9578, 0.0311, 0.5179], ["O", 0.7139, 0.3498, 0.9632], ["O", 0.4755, 0.9396, 0.7689], ["O", 0.7164, 0.9921, 0.5491], ["Ti", 0.527, 0.2541, 0.7019], ["Ti", 0.7457, 0.0877, 0.6754], ["O", 0.4188, 0.3844, 0.7117], ["O", 0.7784, 0.938, 0.6563], ["O", 0.9455, 0.9324, 0.7054], ["O", 0.1782, 0.6779, 0.8863], ["O", 0.0182, 0.5222, 0.6471], ["Ti", 0.8004, 0.8891, 0.8451], ["O", 0.6966, 0.2377, 0.5838], ["O", 0.3208, 0.8015, 0.7315], ["O", 0.1677, 0.1087, 0.9794], ["Ti", 0.6735, 0.4305, 0.6832], ["Ti", 0.4581, 0.842, 0.7106], ["P", 0.9486, 0.7416, 0.601], ["O", 0.343, 0.599, 0.9492], ["O", 0.378, 0.3423, 0.5881], ["O", 0.2862, 0.2343, 0.9233], ["O", 0.6999, 0.988, 0.8703], ["O", 0.2412, 0.4837, 0.4968], ["O", 0.6599, 0.807, 0.825], ["O", 0.4647, 0.4585, 0.8002], ["Ti", 0.2906, 0.6965, 0.7706], ["Ti", 0.394, 0.3992, 0.639], ["Ti", 0.4877, 0.5316, 0.9288], ["O", 0.3813, 0.8307, 0.4787], ["Ti", 0.7201, 0.3548, 0.9073], ["O", 0.4606, 0.8834, 0.8513], ["O", 0.846, 0.1612, 0.6445], ["O", 0.105, 0.4552, 0.8878], ["O", 0.9511, 0.8098, 0.6444], ["P", 0.3912, 0.4584, 0.8398], ["O", 0.0706, 0.047, 0.5923], ["O", 0.8321, 0.9726, 0.7982], ["O", 0.024, 0.1207, 0.7754], ["O", 0.5333, 0.1629, 0.5154], ["O", 0.8539, 0.6542, 0.6058], ["O", 0.6433, 0.6384, 0.4859], ["O", 0.5924, 0.1291, 0.6718], ["Ti", 0.3487, 0.0036, 0.8583], ["O", 0.8807, 0.4226, 0.5843], ["O", 0.5623, 0.5821, 0.9773], ["O", 0.3942, 0.2288, 0.6614], ["O", 0.0497, 0.2798, 0.9461], ["O", 0.1785, 0.9307, 0.8329], ["O", 0.4582, 0.0958, 0.5931], ["O", 0.0918, 0.299, 0.5241], ["Ti", 0.8282, 0.272, 0.6059], ["O", 0.0634, 0.6922, 0.593], ["Ti", 0.5945, 0.8454, 0.8885], ["O", 0.3173, 0.5728, 0.74], ["O", 0.013, 0.5194, 0.5256], ["O", 0.5607, 0.3706, 0.654], ["Ti", 0.9576, 0.3767, 0.5334], ["O", 0.866, 0.3453, 0.889], ["O", 0.7946, 0.5841, 0.8557], ["O", 0.7549, 0.7923, 0.8936], ["O", 0.5652, 0.7023, 0.9094], ["O", 0.4471, 0.5455, 0.6251], ["O", 0.4633, 0.383, 0.9427], ["O", 0.1012, 0.6429, 0.4688], ["P", 0.199, 0.0311, 0.5932], ["O", 0.8318, 0.8624, 0.4834], ["Ti", 0.8469, 0.9288, 0.5314], ["O", 0.3315, 0.8241, 0.9671], ["O", 0.762, 0.5688, 0.6767], ["Ti", 0.9168, 0.022, 0.7564], ["O", 0.5835, 0.7708, 0.7404], ["O", 0.4775, 0.7716, 0.6622], ["O", 0.1091, 0.8336, 0.9426], ["O", 0.5099, 0.1614, 0.9475], ["Ti", 0.8739, 0.613, 0.8108], ["O", 0.1252, 0.1169, 0.4861], ["O", 0.6554, 0.3218, 0.7223], ["O", 0.0939, 0.2065, 0.8729], ["Ti", 0.6696, 0.1401, 0.54], ["O", 0.312, 0.0774, 0.8077], ["O", 0.7603, 0.1823, 0.5014], ["O", 0.4608, 0.1821, 0.7459], ["O", 0.6406, 0.2349, 0.8897], ["O", 0.7999, 0.0929, 0.7261], ["O", 0.2592, 0.0458, 0.6346], ["O", 0.799, 0.376, 0.6519], ["Ti", 0.9845, 0.9101, 0.925], ["Ti", 0.5262, 0.8179, 0.7993], ["Ti", 0.3372, 0.4185, 0.5381], ["Ti", 0.1521, 0.0364, 0.7864], ["O", 0.4304, 0.5432, 0.872], ["O", 0.2341, 0.9186, 0.5738], ["O", 0.2484, 0.4474, 0.6501], ["O", 0.4256, 0.9901, 0.6944], ["O", 0.0127, 0.0524, 0.9277], ["O", 0.2309, 0.1311, 0.5631], ["O", 0.2215, 0.5234, 0.5724], ["O", 0.2701, 0.4944, 0.8258], ["O", 0.8944, 0.8694, 0.9709], ["O", 0.1591, 0.7106, 0.8032], ["O", 0.3818, 0.0062, 0.5193], ["P", 0.8686, 0.8638, 0.6777], ["Ti", 0.4227, 0.2456, 0.9057], ["Ti", 0.1561, 0.1345, 0.9199], ["O", 0.8012, 0.5998, 0.9465], ["Ti", 0.4033, 0.6897, 0.6221], ["Ti", 0.0615, 0.1462, 0.5408], ["O", 0.2316, 0.7324, 0.5219]]}, "definitions": "The barrier for holes is the channel's valence edge less the insulator's, and that for electrons is the insulator's conduction edge less the channel's. By our own rule, the glass's valence edge passes over one filled level for every 20 anions, which in oxides usually puts it 0.2 to 0.7 eV under the highest, and with nitrogen can put it further. Its conduction edge passes over up to as many empty levels that are spread over fewer than ten atoms.", "run_times": ["r²SCAN and HSE06 on the channel's crystal in our DFT code (8 atoms): 28 s on 16 vCPUs (AMD EPYC).", "melt, quench and vibrations of the glass with PET-MAD, 6 runs (107 atoms): 1,741 to 2,108 s each on 4 vCPUs (AMD EPYC).", "r²SCAN relaxation of the glass in our DFT code, 6 runs (107 atoms): 352 to 681 s each on 16 vCPUs (AMD EPYC, Intel Xeon).", "levels of the glass in our DFT code, once with HSE06 and twice with dielectric-dependent PBE0, 6 runs (107 atoms): 315 to 547 s each on 16 vCPUs (AMD EPYC, Intel Xeon).", "melt and quench of the insulator on the channel with PET-MAD, 10 runs (234 atoms): 534 to 1,505 s each on 16 vCPUs (AMD EPYC, Intel Xeon).", "r²SCAN relaxation of the stack in our DFT code, 10 runs (234 atoms): 220 to 837 s each on 16 vCPUs (AMD EPYC, Intel Xeon)."]}